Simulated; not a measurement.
{"formula": "LaCo3Ge2", "space_group": "P6_3/mmc", "property": "magnetocrystalline anisotropy and orbital moments", "method": {"name": "r²SCAN with spin–orbit coupling, in the projected form, by second variation, summed by tetrahedra", "program": "dft", "known_error": "On 20 ferromagnetic metals in our tests, given their measured structures and orders, it had the measured easy direction for 16 and the anisotropy constant within a factor of two for 10, but another order can reverse its sign. r²SCAN has no unique form for spins that can tilt. On 60 random magnets with small cells, in the DFT code but with smearing, older PAW data and coarser k-meshes, the spin–orbit part in its multicollinear form, which we trust less, differed from the projected form's by a median of 21%, and had the other sign for 6. In the projected form, second variation came within 10% of self-consistent runs for 56 of the 58 of those that had both."}, "notes": ["The anisotropy is for 0 K, and includes the dipolar energy. We haven't tested the orbital moments against measurements.", "The remaining notes are on the crystal's structure and ground state.", "r²SCAN puts the magnetic metals Cr, Fe and Co too low in energy beside many of their compounds, so one that has been made can seem unstable, most of all where that element is among its competing phases.", "r²SCAN can give a metal moments that are too large, or that the real one lacks, and can choose the wrong order."], "caution": "The crystal's structure or ground state is in some doubt; see the notes after the results.", "values": {"anisotropy_constant_MJ_per_m3": -0.58, "anisotropy_energy_meV_per_magnetic_atom": -0.12, "easy_plane_at_right_angles_to": "c", "direction_is_clear_of_the_k_point_error": true, "orbital_moments_μB": {"spins along c": {"Co1": 0.059, "Co2": 0.079}, "spins along a": {"Co1": 0.085, "Co2": 0.07}}}, "structure": {"cell": {"a": 4.039, "c": 14.107}, "sites": [["La", "2b", 0, 0, 0.25], ["Co", "2a", 0, 0, 0], ["Co", "4f", "1/3", "2/3", 0.0603], ["Ge", "4f", "1/3", "2/3", 0.6074]], "relaxed_in": "r²SCAN", "starting_structure": "a calculated one from the Alexandria database"}, "ground_state": {"method": "r²SCAN", "program": "dft", "energy_above_hull_meV_per_atom": 65, "magnetic_order": "antiferromagnetic", "kind_of_order_is_decided_in_this_method": false}, "notes_on_the_results": {"notes": ["In the calculated order, spins are parallel out to 4.96 Å, and opposed in all of the Co2–Co2 pairs at 5.35 Å and in none of the Co1–Co2 pairs at 6.23 Å. An element's sites are numbered as they come in the structure. The real crystal's pattern can be another.", "Spin–orbit coupling is added to the collinear state by second variation. In r²SCAN the spin moments within atomic spheres are Co1 ±2.09, Co2 ±1.38 μB.", "The spins lie in the plane at right angles to c. Along c they cost 0.121 meV per magnetic atom more, so K = −0.58 MJ/m³, to within about 0.07 from the k-points and how they are summed.", "In meV per magnetic atom, the energy along a less that along c is made of −0.096 from spin–orbit coupling in second variation with smearing, +0.030 from removing the smearing and −0.055 from the dipolar fields between the atoms (without a sample's shape). Half the change in each element's spin–orbit energy is La −0.018, Co −0.071, Ge −0.001. That splits what two elements cause together equally between them, and would add up to the first part if second order were exact.", "Orbital moments are means over a site's atoms, projected on orthogonalised (Löwdin) atomic orbitals, in second variation, and positive where parallel to the atom's spin.", "The dipolar part is summed over the spin density of the run without spin–orbit coupling. It leaves out each atom's field on itself, taking an atom to be all the points that lie nearest to it.", "In its projected form, r²SCAN sees the spin density only along the direction that is being tested, so a tilt of the spins away from that direction has no exchange field.", "The finest k-mesh has 6,561 points. The directions' energies are summed on it by tetrahedra, which have no smearing but converge more slowly with the k-mesh. The density, the spin and orbital moments and the elements' shares have a Gaussian smearing of 0.1 eV. The PAW data and the cutoff, of 561 eV, are the defaults of the DFT code.", "The remaining notes are on the crystal's structure and ground state.", "The magnetic order is undecided, since the lowest states are too close to rank with confidence."]}, "run_times": {"this_property": ["r²SCAN single point (12 atoms, 243 k-points, spin-polarised): 96 s on 4 vCPUs (Intel Xeon).", "NumPy and SciPy, dipolar sum over the spin density: 15 s on 4 vCPUs (Intel Xeon).", "r²SCAN single point with force-theorem magnetic anisotropy, continued from the converged state, 2 runs (12 atoms, 243 k-points, spin-polarised): 12 min (1,944-point k-mesh for the non-self-consistent bands) and 28 min (6,561-point k-mesh for the non-self-consistent bands) on 4 vCPUs (Intel Xeon).", "Together these used 2.8 vCPU-hours."]}}